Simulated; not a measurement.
{"formula": "Mg2PtGa", "space_group": "P6_3/mmc", "property": "electric field gradients and quadrupole couplings", "method": {"name": "r²SCAN", "program": "dft", "known_error": "These runs use's own PAW data, which differ from the ground state's."}, "notes": ["The gradients are for atoms at rest. Vzz is the tensor's principal value of largest size. A coupling is the size of eQVzz/h, for the isotope's tabulated quadrupole moment Q (Stone, IAEA, INDC(NDS)-0833, 2021).", "Spin–orbit coupling is left out, which can move the gradients at and beside Pt. In our tests it moved some heavy elements' by next to nothing, and Bi's in Bi₂Se₃ by over half.", "We haven't compared a gradient at Pt with measurement, so the known error doesn't cover it."], "caution": "Some of these results are doubtful; see the notes after them.", "values": {"sites": {"Mg": {"Vzz_1e21_V_per_m2": -0.69, "asymmetry": 0.0, "isotope": "25Mg", "quadrupole_coupling_size_MHz": 3.33, "highest_NQR_line_MHz": 1.0}, "Pt": {"Vzz_1e21_V_per_m2": -4.85, "asymmetry": 0.0, "Vzz_axis": "along c"}, "Ga": {"Vzz_1e21_V_per_m2": 15.1, "asymmetry": 0.0, "isotope": "69Ga", "quadrupole_coupling_size_MHz": 62.6, "highest_NQR_line_MHz": 31.3}}}, "structure": {"cell": {"a": 4.357, "c": 8.615}, "sites": [["Mg", "4f", "1/3", "2/3", 0.583], ["Pt", "2c", "1/3", "2/3", 0.25], ["Ga", "2b", 0, 0, 0.25]], "relaxed_in": "r²SCAN", "starting_structure": "a calculated one from the Open Quantum Materials Database"}, "ground_state": {"method": "r²SCAN", "program": "dft", "energy_above_hull_meV_per_atom": 0, "magnetic_order": "none"}, "notes_on_the_results": {"notes": ["By Löwdin's projections in the DFT code, Pt's d orbitals hold 9.23 electrons, and dxy + dx²−y² − (dxz + dyz)/2 − dz² is −0.08, with z along the axis of Vzz. These counts move charge from anions to cations, so they compare only between sites with like neighbours, and to about 0.03 electron. A positive imbalance makes Vzz more positive, but uneven p orbitals, which aren't counted, often outweigh it.", "The gradient at Pt is what is left of large parts that cancel.", "At Mg and Ga, a coarser mesh of k-points may change the gradient by up to a quarter, or by 0.04 × 10²¹ V/m² where it is small."]}, "run_times": {"this_property": ["r²SCAN single point with electric field gradients (8 atoms, 3,610 k-points): 68 s on 4 vCPUs (Intel Xeon).", "r²SCAN single point with electric field gradients on a coarser k-mesh as a check (8 atoms, 1,800 k-points): 39 s on 4 vCPUs (Intel Xeon).", "r²SCAN single point (8 atoms, 726 k-points): 15 s on 4 vCPUs (AMD EPYC).", "Together these used 8.1 vCPU-minutes."]}}